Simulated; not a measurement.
{"film": "amorphous Ga–Zn oxide (Ga:Zn = 2:1)", "defect": "one F in place of an O", "series": "F atoms in place of O in amorphous Ga–Zn oxide (Ga:Zn = 2:1), from site to site", "method": "Plane-wave PAW DFT in our DFT code, at the one k-point (¼, ¼, ¼) and at the film's own fixed lattice. r²SCAN found the structures, with the middle of a smooth cutoff at 330 eV in the searches and then at 540 eV. HSE06, DD-PBE0 and HISS are single points at those structures, at 510 eV. DD-PBE0 has 1/ε∞ = 0.313 of exact exchange, by the film's calculated ε∞, and HISS is a double range-separated hybrid. An even number of electrons was relaxed without spin, and then tested for a lower magnetic state in r²SCAN, but not in the hybrids. \"HSE06, relaxed\" is no single point, but has each structure converged again in HSE06. At each charge DFT relaxed starting structures about the site. Where a first round of those gave a form of the wanted sort, with an even number of electrons, a learned potential proposed more. The lowest form of that sort was taken, which needn't be the lowest in the cell. Where hops were searched, it then settled, step by step, into any lower minimum that it reaches with its charge kept, either over less than 0.2 eV or, if that minimum is no hop away, by a way no higher than its lowest hop. The film wasn't annealed about it. At +1 it's the ion F⁻ at the chosen O's site, or within 2.5 Å of it. At −1, r²SCAN searched for a form that traps two further electrons on metals, of which one lies within 4.2 Å of that site or of the ion. Where there is none, or the level (+1/−1) lies over the conduction edge, it's a shallow donor as far as this search shows, and any such trap is at most metastable. Its starts had the ion at or beside its site, so that form and level are for an ion that has had no time to diffuse away. Parting into a neutral vacancy and a distant ion is often lower, and is estimated apart, where both were calculated. That adds the vacancy's formation energy to that of the added ion that is its cell's lowest in r²SCAN, with no interaction or barrier. Charge 0 wasn't searched, since all three traps of one electron that we tested gave it to the band in a larger cell. A formation energy has the Fermi level at the same method's conduction edge, counts F from ½F₂ and O from ½O₂ at rest, and has Kumagai and Oba's correction for a charge's images. A level (q/q′) is the Fermi level at which those charges' lowest forms tie. Unless they say otherwise, levels are counted from the same method's conduction edge in the perfect cell, with its atoms at rest, so a positive one is in the band. The valence edge is that cell's highest filled level, and a level under it means that the holes would rather be in the band. Two charges' forms may lie at different places, and what is calculated from both then includes the energy of that move. The edges are from a 2×2×2 mesh through Γ. Electrons that spread over more than a quarter of the atoms are the band's, and give no value. Atoms' charges and spins, lengths and harmonic wavenumbers are r²SCAN's, the last with all but the defect's own atoms held. A free energy adds the ideal gases, those atoms' modes and an O₂'s spin states, less the chosen O's three modes for each O of the film that those atoms include or replace, and no other change in the film's vibrations or edges. To see whether the glass itself had relaxed, each of r²SCAN's forms was undone and relaxed, which can miss a gain. A form one hop away wasn't, and may include one. It's the end of a hop that was recorded, and others may end lower. In, Ga and Zn count as bonded to O, F or N within 2.65, 2.35 and 2.5 Å, and to Cl within 0.35 more. Two anions are bonded within 2.1 Å, or 2.3 with Cl. A metal's count of O leaves out an added O₂. Its bond to O is broken or made if it passes that length by 0.15 Å on both sides. Coordinates are in Å from the middle of the defect's anions, or from the O that has most of a lone hole, as are a form's distances to the chosen site and to other forms. The film's change leaves out any atom that is added or taken out, with its bonds.", "film's_making": "The film is modelled by 8 cubic, periodic and stoichiometric cells of 168 atoms, with no surface and no hydrogen of their own. A learned potential cooled each from a melt, at 10 K/ps from 1,900 to 700 K, at no pressure. r²SCAN relaxed the cells to zero pressure, though a cube keeps a shear stress of about 1 GPa, and aged them: it put a vacancy (neutral, and +2) or a proton at each O, or a hydride beside each metal atom, relaxed, undid that and relaxed again, and kept any form that was over 0.04 eV lower with no O–O or metal–metal bond. A wider search can still find lower ones. A sputtered or ALD film isn't made so, and its structure may differ.", "known_errors": "At 30 sites of ten such defects in three compositions, r²SCAN's search was repeated with up to twice the starts and other random shakes. Of their 55 forms, 51 kept their energy within 0.05 eV. The other four differed by 0.3 to 0.5 eV (20 to 35% of r²SCAN's mean gap), two each way, so a search can miss a lower form. The two that fell were among the five traps beside F or Cl, so the level (+1/−1) may well be too high, there by 0.15 eV. In cells four times as large, relaxed again in r²SCAN at the lower cutoff and with no new search, 55 formation energies moved by 0.13 eV, and 39 levels by 0.12 (root mean squares; both about 9% of that gap). Those of charged added O, of two holes and of two trapped electrons moved by up to 0.5. At the same structures, 16 r²SCAN levels differed in VASP by 0.04 eV, and 47 formation energies by 0.08 (root mean squares; 3 and 6% of that gap). From each method's conduction edge, 27 two-electron levels of added O, and of N, F or Cl in an O's place, lay on average 0.60 eV higher in r²SCAN than in the RPA with G₀W₀'s edge, and 0.42 higher in HSE06 (20 and 14% of G₀W₀'s gap). DD-PBE0's and HISS's differed from the RPA's by 2 and 4% of it (root mean squares).", "lab_check": "No energy or level of this defect in an amorphous film was compared with a measurement, so those and their trends with composition are unchecked. In crystals, the enthalpies of making ZnF₂ and GaF₃ from their metals' oxides and F₂, with O₂ given off, were compared with measured ones, at 298 K and with r²SCAN's harmonic modes. HSE06's were 2.5% off (0.05 eV for each F; a root mean square), within our bar of 0.2 eV, r²SCAN's and DD-PBE0's 3%, and HISS's 6%. In crystalline In₂O₃ and ZnO, r²SCAN's search found no form that traps further electrons. That agrees with measured films of In₂O₃ and (Mg,Zn)O, in which F is a shallow donor, though most of their F gives no carrier. HSE06's gap of amorphous InGaZnO₄ is 21% under measured ones, and DD-PBE0's and HISS's are 8 to 9% over.", "cell": {"atoms": "Ga48 Zn24 O96", "side_Å": 12.9, "film's_density_g/cm³": 5.08}, "site": "cell 7, site 112 (Ga2Zn), an O that was chosen at random, apart from its cell's others", "that_O_in_the_perfect_film": {"its_metals_(and_how_many_O_each_has)": "Ga at 1.84 Å (5 O), Ga at 1.88 Å (4 O), Zn at 1.96 Å (4 O)", "Bader_charge_e": -1.32, "electron's_potential_energy_over_the_mean_at_O_eV": 0.31, "atoms_within_3.5_Å_of_it_xyz": "O 0.00 0.00 0.00; Ga 1.28 -1.32 -0.12; Ga -1.77 -0.62 0.10; Zn -0.47 1.13 -1.53; O -2.34 0.66 -1.13; O 0.48 -1.98 -1.85; O 0.39 -2.54 1.06; O 2.36 -0.65 1.38; Ga 1.62 0.75 2.27; O -2.26 -0.61 1.82; O -0.45 2.93 -0.93; O 1.12 2.40 1.69; O 0.47 0.71 -3.14; O -2.31 -2.21 -0.70; O 2.93 -1.25 -1.02; Ga 1.04 3.20 0.06"}, "cell's_gap_eV": {"r²SCAN": 1.65, "HSE06": 2.89, "DD-PBE0": 4.23, "HISS": 3.79, "HSE06, relaxed": 2.83}, "calculated_static_permittivity_in_the_correction": 10.4, "charges": [{"charge": "+1", "starting_structures": "26", "it_is": "a fluoride ion", "its_anions": [{"atom": "F", "its_metals_(and_how_many_O_each_has)": "Ga at 1.87 Å (4 O), Zn at 1.98 Å (3 O)", "Bader_charge_e": -0.78}], "from_the_chosen_site_Å": 0.4, "film's_change": {"furthest_move": "Ga by 1.50 Å", "move_over_0.5_Å": "1 Ga, 3 Zn and 3 O", "bonds_broken": "3 Zn–O", "bonds_made": "1 Ga–O and 2 Zn–O"}, "atoms_within_3.5_Å_xyz": "F 0.00 0.00 0.00; Ga 1.03 -1.55 -0.05; Zn -1.07 0.80 -1.46; O 2.13 -0.80 1.39; O 0.13 -2.11 -1.74; Ga 1.42 0.55 2.37; O 0.04 -2.65 1.11; O -0.80 2.63 -0.90; O 0.88 2.17 1.73; Ga 0.69 2.92 0.08; O -2.87 0.67 -0.88; O 0.02 0.54 -3.04; O 2.65 -1.45 -0.98", "its_own_atoms'_wavenumbers_cm⁻¹": [500, 290, 144], "formation_energy_eV": {"r²SCAN": -0.72, "HSE06": -0.45, "DD-PBE0": 0.09, "HISS": -0.05, "HSE06, relaxed": -0.37}, "of_which_the_images'_correction_in_r²SCAN_eV": 0.09, "to_add_for_a_free_energy_eV": {"against": "1 bar of F₂ and 0.2 bar of O₂"}}, {"charge": "−1", "starting_structures": "45, of which 18 shared their charge with a band, or had no bond to hold it", "it_is": "a fluoride ion, with two electrons trapped near it", "its_anions": [{"atom": "F", "its_metals_(and_how_many_O_each_has)": "Ga at 1.95 Å (4 O), Ga at 1.97 Å (3 O), Zn at 2.33 Å (3 O)", "Bader_charge_e": -0.8}], "trapped_electrons": {"of_the_highest_filled_level": "Ga with 3 O has 15% (and gains 0.68 e), Zn with 3 O has 12% (and gains 0.28 e), Zn with 3 O has 9% (and gains 0.24 e)", "closest_of_those_metals": "Ga–Zn at 2.49 Å, against 3.02 in the perfect film"}, "from_the_chosen_site_Å": 0.15, "film's_change": {"furthest_move": "O by 2.25 Å", "move_over_0.5_Å": "3 O and 1 Zn", "bonds_broken": "2 Ga–O and 1 Zn–O", "bonds_made": "4 Ga–O"}, "atoms_within_3.5_Å_xyz": "F 0.00 0.00 0.00; Ga 1.41 -1.34 0.01; Ga -1.91 -0.49 0.15; Zn -0.53 1.78 -1.42; O -2.27 0.86 -0.95; O 0.62 -1.88 -1.70; O 1.97 -0.62 1.68; O 0.45 -2.54 1.07; O -2.12 -0.49 1.91; O 0.50 0.89 -2.90; Ga 1.60 0.92 2.57; O -2.28 -2.11 -0.64; Ga 0.89 3.13 0.11; O 1.20 2.52 1.83; O 3.07 -1.15 -0.79; Ga 1.05 -0.80 -3.17; Ga 0.73 -1.85 2.85", "its_own_atoms'_wavenumbers_cm⁻¹": [432, 286, 226], "trapped_electrons'_Kohn–Sham_level_from_the_conduction_edge_eV": {"r²SCAN": -1.29, "HSE06": -2.15, "DD-PBE0": -3.36, "HISS": -2.84, "HSE06, relaxed": -2.12}, "formation_energy_eV": {"r²SCAN": 0.62, "HSE06": 0.49, "DD-PBE0": 0.02, "HISS": 0.5, "HSE06, relaxed": 0.49}, "of_which_the_images'_correction_in_r²SCAN_eV": 0.08, "to_add_for_a_free_energy_eV": {"against": "1 bar of F₂ and 0.2 bar of O₂", "100 °C": -0.07}}], "between_the_charges'_forms_in_r²SCAN_Å": {"+1 and −1": 0.5}, "levels_from_the_conduction_edge_eV": {"(+1/−1)": {"r²SCAN": 0.67, "HSE06": 0.47, "DD-PBE0": -0.04, "HISS": 0.27, "HSE06, relaxed": 0.43}}, "stablest_of_these_charges_at_the_conduction_edge,_before_any_hop": {"r²SCAN": "+1", "HSE06": "+1", "DD-PBE0": "−1", "HISS": "+1", "HSE06, relaxed": "+1"}, "those_methods_agree_on_it": false, "formation_energy_of_this_site's_bare_vacancy,_before_any_settling_elsewhere,_by_charge_eV": {"+2": {"r²SCAN": 4.59, "HSE06": 4.98, "DD-PBE0": 6.18, "HISS": 6.05, "HSE06, relaxed": 5.09}, "0": {"r²SCAN": 4.0, "HSE06": 3.81, "DD-PBE0": 3.89, "HISS": 4.11, "HSE06, relaxed": 3.83}}, "energy_of_filling_it_from_½F₂,_with_electrons_at_the_conduction_edge_eV": {"from charge 0 to +1": {"r²SCAN": -4.72, "HSE06": -4.26, "DD-PBE0": -3.8, "HISS": -4.16, "HSE06, relaxed": -4.2}, "from charge +2 to +1": {"r²SCAN": -5.32, "HSE06": -5.43, "DD-PBE0": -6.09, "HISS": -6.1, "HSE06, relaxed": -5.46}}, "if_it_parts_into_that_vacancy_and_a_distant_ion": {"added_ions_compared_in_this_cell": 2, "formation_energy_of_the_lowest_at_−1_eV": {"r²SCAN": -3.54, "HSE06": -3.6, "DD-PBE0": -4.25, "HISS": -4.27, "HSE06, relaxed": -3.58}, "its_sum_with_the_neutral_vacancy's_eV": {"r²SCAN": 0.46, "HSE06": 0.21, "DD-PBE0": -0.36, "HISS": -0.16, "HSE06, relaxed": 0.25}, "that_sum_over_the_searched_form_at_−1_eV": {"r²SCAN": -0.16, "HSE06": -0.28, "DD-PBE0": -0.38, "HISS": -0.66, "HSE06, relaxed": -0.23}, "level_(+1/−1)_with_that_sum,_from_the_conduction_edge_eV": {"r²SCAN": 0.59, "HSE06": 0.33, "DD-PBE0": -0.23, "HISS": -0.05, "HSE06, relaxed": 0.31}}, "notes": ["At charge +1, this is the form into which it settled while its hops were searched, 0.36 eV under the first search's lowest in r²SCAN. ", "At charge +1, the film doesn't go back once the defect is undone, but in r²SCAN stays 0.54 eV over where it began.", "In r²SCAN, HSE06, HISS and relaxed HSE06 it's a shallow donor here, unless the ion can leave its site behind, and this form at −1 is at most metastable."], "note_on_the_runs": "A run of rough relaxations has up to four, with the time of all and the steps of the longest.", "run_times": ["rough r²SCAN relaxations of a search, in our DFT code, 37 runs (168 atoms): 115 to 3,728 s each on 4 vCPUs (AMD EPYC, AMD EPYC 9755, Intel Xeon).", "relaxations with a learned potential, and not DFT (168 atoms): 7 s on one shared H100.", "r²SCAN relaxation and single point, in our DFT code, 6 runs (168 atoms): 149 to 476 s each on 8 vCPUs (AMD EPYC, AMD EPYC 9755, Intel Xeon, Intel Xeon 6975P-C).", "single points in HSE06, DD-PBE0, HISS, with the search for lower states, in our DFT code, 3 runs (168 atoms): 38 to 61 s each on one H100.", "HSE06 relaxation and single point, in our DFT code, 3 runs (168 atoms): 22 to 26 s each on one H100.", "r²SCAN force constants by finite differences, in our DFT code, 4 runs (168 atoms): 202 to 420 s each on 8 vCPUs (AMD EPYC, AMD EPYC 9755, Intel Xeon).", "the molecule F₂ in each method, with its modes, in our DFT code (2 atoms): 292 s on 8 vCPUs (AMD EPYC).", "the molecule O₂ in each method, in our DFT code (2 atoms): 43 s on one H200.", "rough r²SCAN relaxations of a search, in our DFT code (168 atoms): 8 s on one H200.", "r²SCAN relaxation and single point, in our DFT code (168 atoms): 11 s on one H200.", "single points in HSE06, DD-PBE0, HISS, with the search for lower states, in our DFT code (168 atoms): 35 s on one H200.", "HSE06 relaxation and single point, in our DFT code (168 atoms): 19 s on one H200.", "single points in r²SCAN, HSE06, DD-PBE0, HISS, with the search for lower states, in our DFT code (168 atoms): 110 s on one H200.", "single points in HSE06, with the search for lower states, in our DFT code (168 atoms): 32 s on one H200."]}